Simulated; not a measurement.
{"formula": "La2Pd4Ga3Al", "space_group": "P-4m2", "property": "orbital make-up of the electronic states", "method": {"name": "r²SCAN, with Löwdin's projections of the states", "program": "our DFT code", "known_error": "In our tests on 61 crystals, our DFT code and VASP agreed within 0.05 eV on a centre and 1 point on a share nine times in ten, but another choice of orbitals often changes a share by 10 to 60% of itself, and typically moves a centre by 0.1 eV, or by 0.3 for an early metal's d and 0.7 for a metal's p."}, "notes": ["Our DFT code projects the states on free atoms' orbitals, made orthogonal by Löwdin's method, and our own script averages over energy, so counts and shares are approximate.", "A shell's centre is the mean energy of the middle 80% of its filled states, over all its element's atoms, and its marks are the means around their 10% and 90% points. Its count includes its share of the bonds, so a formally empty shell has one too.", "Energies are from the Fermi level, and states are counted down to −12 eV, or −17 for La 5d, Ga 4s, Ga 4p and Al 3p. A shell may have gaps between its marks, so its centre is a mean and needn't be a level. Weight in a distant band can pull a mark far out, and the centre too.", "Densities of states are of both spins, and are converged to about 5%, except beside narrow peaks and in dips. Those at the Fermi level are averaged over about 0.1 eV, so beside a steep edge they take in its tail.", "The rest of the states lies in shells that aren't named, such as most elements' outer s, or in no orbital, as between the atoms. Most metals' empty p shells aren't projected on, so their neighbours' counts and shares take in part of that weight.", "The d shell of La is wide enough to take in part of the neighbours' states, so its weight in the filled states and at the Fermi level can be too high.", "The f shell of La is empty in the free atom, so its count is mixed in from other states, and its weight in the filled states and at the Fermi level depends much on the projection."], "values": {"filled_shells": {"La 5d": {"electrons_per_atom": 2.0, "centre_eV": -2.39, "lower_mark_eV": -6.5, "upper_mark_eV": -0.2}, "La 4f": {"electrons_per_atom": 0.2, "centre_eV": -1.85, "lower_mark_eV": -4.7, "upper_mark_eV": -0.2}, "Pd 4d": {"electrons_per_atom": 9.3, "centre_eV": -3.48, "lower_mark_eV": -4.7, "upper_mark_eV": -2.3}, "Ga 4s": {"electrons_per_atom": 1.2, "centre_eV": -6.61, "lower_mark_eV": -8.0, "upper_mark_eV": -1.7}, "Ga 4p": {"electrons_per_atom": 2.1, "centre_eV": -2.64, "lower_mark_eV": -5.1, "upper_mark_eV": -0.3}, "Al 3p": {"electrons_per_atom": 2.0, "centre_eV": -2.74, "lower_mark_eV": -6.5, "upper_mark_eV": -0.3}}, "states_at_the_fermi_level_per_eV_per_atom": 0.68, "mean_states_per_eV_per_atom_in_ranges_from_the_fermi_level": {"−1.5 to 0 eV": 0.5, "−0.3 to 0 eV": 0.7, "0 to 0.3 eV": 0.64, "0 to 1.5 eV": 0.51}, "shares_at_the_fermi_level_percent": {"Ga 4p": 34, "La 5d": 28, "Pd 4d": 15, "Al 3p": 10, "La 4f": 3, "Ga 4s": 3, "the rest": 8}, "states_at_the_fermi_level_per_eV_per_atom_of_its_element": {"La 5d": 0.97, "La 4f": 0.1, "Pd 4d": 0.26, "Ga 4s": 0.062, "Ga 4p": 0.76, "Al 3p": 0.66}}, "structure": {"cell": {"a": 4.399, "c": 10.138}, "sites": [["La", "2g", 0, 0.5, 0.2484], ["Pd", "1a", 0, 0, 0], ["Pd", "1b", 0.5, 0.5, 0], ["Pd", "2g", 0, 0.5, 0.6283], ["Ga", "1c", 0.5, 0.5, 0.5], ["Ga", "2g", 0, 0.5, 0.876], ["Al", "1d", 0, 0, 0.5]], "relaxed_in": "r²SCAN", "starting_structure": "a calculated one from the Alexandria database"}, "ground_state": {"method": "r²SCAN", "program": "our DFT code", "energy_above_hull_meV_per_atom": 11, "magnetic_order": "none"}, "notes_on_the_results": {"notes": ["Within 1.5 eV of the Fermi level the density of states, per eV and atom and averaged over about 0.1 eV, is highest (0.70) at −0.25 eV. Within 1.5 eV of the Fermi level it is lowest (0.32) at −1.20 eV."]}, "run_times": {"this_property": ["Our DFT code, r²SCAN single point with density of states (10 atoms, 256 k-points, 1,575-point k-mesh for the density of states): 28 s on 16 vCPUs (AMD EPYC)."]}}